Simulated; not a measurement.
{"formula": "ZnMnF6", "space_group": "P-31c", "property": "lattice thermal conductivity", "of": {"temperature_K": 300}, "method": {"name": "the phonons' Boltzmann equation with three-phonon, four-phonon and isotope scattering but none by spins, and wave-like tunnelling between branches, on forces from r²SCAN+U", "program": "The DFT code, phono3py 4.13 and FourPhonon 1.3, with our own scripts for the force constants", "known_error": "In our test of r²SCAN near 300 K on 44 crystals that are bonded in three dimensions, it lay typically 13% above single crystals' measured values and 50% above polycrystals', and one in ten was off by a factor of 2. None of those was a metal or a magnet, or held hydrogen."}, "notes": ["The crystal is taken as perfectly ordered, and any mixing of its elements on one kind of site, as in a solid solution, would usually lower the conductivity, and greatly if their masses differ widely.", "The conductivity is a mean over directions, for the perfect lattice as it is at 0 K, whether or not that survives to this temperature.", "The force constants were fitted to the forces in 84 randomly displaced supercells, with Born charges found by perturbation theory with PBEsol+U, on the crystal as relaxed in that, with a U of 3.9 eV on Mn.", "The forces are those of the ferromagnetic state that was calculated, at 0 K. Heat that the spins carry is left out, and so is their scattering of phonons. That scattering would lower the lattice's part, above all where the spins are disordered. In our test at 300 K, MnF₂, MnO and MnTe, and NiO and Fe₂O₃ with a U, came out at 0.7 to 1.4 times their measured conductivities, but Cr₂O₃ at 3.4 times.", "The strongest bonds set the cubic forces' share, which says little of a loosely held atom.", "The carriers' medians are weighted by the heat that each mode carries, and that of the free path needn't be the product of the other two. These medians follow whichever modes still carry the heat, so more scattering can raise them.", "Branches are counted from the lowest at each wavevector.", "The phonons' mesh has 405 wavevectors, and a listed mode's share of the heat is that of all its equivalent wavevectors together. The modes nearest Γ also stand for the longer waves that the mesh misses, so their shares, and those of the lowest frequencies, depend on the mesh.", "Tunnelling between branches is in the conductivity, and is left out of the shares of the heat and of the medians.", "The heat capacity and the diffusivity too are the vibrations' alone.", "Wavevectors q are in the reciprocal axes of the conventional cell.", "The remaining notes are on the crystal's structure and ground state.", "In our tests on five chlorides and bromides, the gap in r²SCAN with a U was up to 1.5 eV too narrow. We have tested no fluoride, whose gap may be several eV too narrow.", "r²SCAN+U can choose the wrong magnetic order, or give one to a crystal that really has none."], "caution": "The crystal's structure or ground state is in some doubt; see the notes after the results.", "values": {"conductivity_W_per_m_K": 4.9, "conductivity_by_axis_W_per_m_K": {"a": 4.4, "b": 4.4, "c": 5.9}, "isotopically_pure_conductivity_W_per_m_K": 4.9, "conductivity_in_100_nm_grains_W_per_m_K": 3.7, "conductivity_by_axis_within_one_100_nm_grain_W_per_m_K": {"a": 3.2, "b": 3.2, "c": 4.6}, "frequency_below_which_heat_is_carried_in_100_nm_grains_cm-1": {"50%": 72, "90%": 213}, "percent_of_heat_by_the_lowest_three_branches_in_100_nm_grains": 65, "lattice_thermal_diffusivity_mm2_per_s": 1.7, "isochoric_heat_capacity_MJ_per_m3_K": 2.93, "heat_carriers": {"median_free_path_nm": 23, "median_speed_km_per_s": 2.6, "median_lifetime_ps": 7.8, "percent_of_heat_capacity_that_carries_half_the_heat": 1.3}, "frequency_below_which_heat_is_carried_cm-1": {"50%": 58, "90%": 158}, "percent_of_heat_by_frequency_cm-1": {"0 to 50": 39, "50 to 100": 40, "100 to 150": 10, "150 to 200": 3, "200 to 250": 2, "250 to 300": 1, "over 300": 5}, "percent_of_heat_by_branch": {"1": 31, "2": 20, "3": 22, "4": 5, "5": 6, "6": 3, "7 to 48": 13}, "modes_that_carry_the_most_heat": [{"branch": 1, "at": "q = (1/9, 0, 1/5)", "equivalent_wavevectors": 12, "frequency_cm-1": 30, "speed_km_per_s": 2.5, "lifetime_ps": 42, "percent_of_heat": 6.3}, {"branch": 1, "at": "q = (1/9, 0, 0)", "equivalent_wavevectors": 6, "frequency_cm-1": 22, "speed_km_per_s": 2.4, "lifetime_ps": 78, "percent_of_heat": 6.2}, {"branch": 3, "at": "q = (1/9, 0, 0)", "equivalent_wavevectors": 6, "frequency_cm-1": 37, "speed_km_per_s": 4.1, "lifetime_ps": 23, "percent_of_heat": 5.3}, {"branch": 2, "at": "q = (1/9, 0, 1/5)", "equivalent_wavevectors": 12, "frequency_cm-1": 33, "speed_km_per_s": 3.2, "lifetime_ps": 18, "percent_of_heat": 4.1}, {"branch": 3, "at": "q = (1/9, 0, 1/5)", "equivalent_wavevectors": 12, "frequency_cm-1": 57, "speed_km_per_s": 4.7, "lifetime_ps": 6.4, "percent_of_heat": 3.2}, {"branch": 3, "at": "q = (0, 0, 1/5)", "equivalent_wavevectors": 2, "frequency_cm-1": 39, "speed_km_per_s": 5.2, "lifetime_ps": 27, "percent_of_heat": 3.0}, {"branch": 2, "at": "q = (1/9, 0, 0)", "equivalent_wavevectors": 6, "frequency_cm-1": 29, "speed_km_per_s": 3.2, "lifetime_ps": 17, "percent_of_heat": 2.5}, {"branch": 1, "at": "q = (1/9, 1/9, 0)", "equivalent_wavevectors": 6, "frequency_cm-1": 40, "speed_km_per_s": 2.7, "lifetime_ps": 20, "percent_of_heat": 1.5}], "heat_capacity_weighted_anharmonic_linewidth_percent_of_frequency": 2.6, "cubic_forces_at_classical_thermal_displacements_percent_of_harmonic": 17, "four_phonon_percent_of_heat_carrying_phonons_scattering": 9, "tunnelling_percent_of_conductivity": 8}, "structure": {"cell": {"a": 4.831, "c": 9.017}, "sites": [["Zn", "2c", "1/3", "2/3", 0.25], ["Mn", "2b", 0, 0, 0], ["F", "12i", 0.0167, 0.314, 0.1168]], "relaxed_in": "r²SCAN+U (U = 1.7 eV on Mn)", "starting_structure": "a calculated one from the Alexandria database"}, "ground_state": {"method": "r²SCAN+U", "program": "dft", "energy_above_hull_meV_per_atom": 8, "magnetic_order": "ferromagnetic", "kind_of_order_is_decided_in_this_method": false}, "notes_on_the_results": {"notes": ["The conductivity would be 10% higher without four-phonon scattering, and 1% higher in the relaxation-time approximation.", "Our own correction for the longest sound waves, which phono3py's mesh samples poorly, gives 13% of the conductivity.", "The grains' walls are taken to scatter every phonon. The conductivity in grains includes 0.38 W/(m K) of tunnelling, which was calculated again with the walls' scattering added to the modes' widths. The values by axis within one grain include tunnelling.", "Tunnelling isn't calculated again for the mean values without four-phonon scattering and with one isotope of each element, but is held at 0.38 W/(m K).", "By the fitted force constants, the lowest optical mode at Γ is 103 cm⁻¹, moving the atoms mostly perpendicular to c, with 69% of its kinetic energy on F and 30% on Mn; and the lowest mode of the waves that double the cell, at A, is 58 cm⁻¹, moving the atoms mostly perpendicular to c, with 53% of its kinetic energy on F, 24% on Zn and 22% on Mn. A mode can be low because its atoms are heavy, so these shares needn't show which atom is held most loosely.", "A separate calculation of its harmonic spectrum, by frozen waves, found no imaginary mode at its own wavevectors.", "The remaining notes are on the crystal's structure and ground state.", "The crystal lies 8 meV per atom above another structure of this formula, one from the Materials Project in space group R-3.", "The magnetic order is undecided, since the lowest states are too close to rank with confidence.", "The gap depends on the order: in r²SCAN+U and on the same k-points, another state, with opposed spins and no net moment, has a gap that is 0.14 eV wider."]}, "run_times": {"this_property": ["Drawing of randomly displaced supercells: 2 s on 4 vCPUs (AMD EPYC).", "r²SCAN+U single point, 88 runs (spin-polarised): from 7 s (48 atoms, 6 k-points) to 40 s (80 atoms, 6 k-points) on 16 vCPUs, summing to 25 min.", "PBEsol+U single point, 2 runs (16 atoms, spin-polarised): 9 s (75 k-points) and 17 s (256 k-points) on 4 vCPUs.", "PBEsol+U relaxation (16 atoms, 75 k-points, spin-polarised, 6 steps): 12 s on 4 vCPUs (AMD EPYC).", "PBEsol+U single point with band energies, 2 runs (16 atoms, 256 k-points, spin-polarised): 11 s (bands at 26 k-points) and 16 s (bands at 70 k-points) on 16 vCPUs (AMD EPYC).", "PBEsol+U DFPT permittivity and Born charges with their ground state (16 atoms, 108 k-points, further k-points of its own for the field's response, spin-polarised): 27 s on 16 vCPUs (AMD EPYC).", "phono3py and FourPhonon, phonon Boltzmann transport with three-phonon scattering and randomly sampled four-phonon processes, after a fit of force constants to given forces (16 atoms, 405 three-phonon q-points): 2.4 min on 16 vCPUs (Intel Xeon).", "Together these used 7.6 vCPU-hours."]}}